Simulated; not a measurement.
{"formula": "Ce3Ir2B2N3", "space_group": "I4/mmm", "property": "orbital make-up of the electronic states", "method": {"name": "r²SCAN, with Löwdin's projections of the states", "program": "our DFT code", "known_error": "In our tests on 61 crystals, our DFT code and VASP agreed within 0.05 eV on a centre and 1 point on a share nine times in ten, but another choice of orbitals often changes a share by 10 to 60% of itself, and typically moves a centre by 0.1 eV, or by 0.3 for an early metal's d and 0.7 for a metal's p."}, "notes": ["Our DFT code projects the states on free atoms' orbitals, made orthogonal by Löwdin's method, and our own script averages over energy, so counts and shares are approximate.", "A shell's centre is the mean energy of the middle 80% of its filled states, over all its element's atoms, and its marks are the means around their 10% and 90% points. Its count includes its share of the bonds, so a formally empty shell has one too.", "What a shell has below the lowest energy that is counted, as in the 2s bands of N, O and F, is left out, so its count can be short.", "Energies are from the Fermi level, and states are counted down to −12 eV. A shell may have gaps between its marks, so its centre is a mean and needn't be a level. Weight in a distant band can pull a mark far out, and the centre too.", "Densities of states are of both spins, and are converged to about 5%, except beside narrow peaks and in dips. Those at the Fermi level are averaged over about 0.1 eV, so beside a steep edge they take in its tail.", "The rest of the states lies in shells that aren't named, such as most elements' outer s, or in no orbital, as between the atoms. Most metals' empty p shells aren't projected on, so their neighbours' counts and shares take in part of that weight.", "The d shell of Ce is wide enough to take in part of the neighbours' states, so its weight in the filled states and at the Fermi level can be too high.", "These states are calculated without spin–orbit coupling, which would split Ce 4f and Ir 5d.", "The remaining notes are on the crystal's structure and ground state.", "r²SCAN leaves the 4f electron of trivalent Ce at the Fermi level, which can make an insulator a metal. A partly filled 4f shell has several states in r²SCAN, and a calculation can end in one that is up to 0.1 eV per atom above the lowest.", "r²SCAN can give a metal moments that are too large, or that the real one lacks, and can choose the wrong order."], "values": {"filled_shells": {"Ce 5d": {"electrons_per_atom": 1.7, "centre_eV": -3.2, "lower_mark_eV": -6.2, "upper_mark_eV": -0.7}, "Ce 4f": {"electrons_per_atom": 1.1, "centre_eV": -0.72, "lower_mark_eV": -3.1, "upper_mark_eV": -0.1}, "Ir 5d": {"electrons_per_atom": 7.8, "centre_eV": -3.51, "lower_mark_eV": -6.8, "upper_mark_eV": -1.2}, "B 2p": {"electrons_per_atom": 2.2, "centre_eV": -4.91, "lower_mark_eV": -7.7, "upper_mark_eV": -1.2}, "N 2p": {"electrons_per_atom": 3.9, "centre_eV": -3.48, "lower_mark_eV": -5.8, "upper_mark_eV": -2.1}}, "states_at_the_fermi_level_per_eV_per_atom": 0.54, "mean_states_per_eV_per_atom_in_ranges_from_the_fermi_level": {"−1.5 to 0 eV": 0.43, "−0.3 to 0 eV": 0.8, "0 to 0.3 eV": 0.38, "0 to 1.5 eV": 1.82}, "shares_at_the_fermi_level_percent": {"Ce 4f": 70, "Ce 5d": 11, "Ir 5d": 10, "B 2p": 4, "N 2p": 2, "the rest": 3}, "states_at_the_fermi_level_per_eV_per_atom_of_its_element": {"Ce 5d": 0.21, "Ce 4f": 1.25, "Ir 5d": 0.28, "B 2p": 0.099, "N 2p": 0.035}}, "structure": {"cell": {"a": 3.789, "c": 20.003}, "sites": [["Ce", "2a", 0, 0, 0], ["Ce", "4e", 0, 0, 0.3752], ["Ir", "4d", 0, 0.5, 0.25], ["B", "4e", 0, 0, 0.1943], ["N", "2b", 0, 0, 0.5], ["N", "4e", 0, 0, 0.1192]], "relaxed_in": "r²SCAN", "starting_structure": "a calculated one, made by putting other elements into a structure from the Materials Project or the Crystallography Open Database and relaxing it with the learned potential PET-OMat"}, "ground_state": {"method": "r²SCAN", "program": "our DFT code", "energy_above_hull_meV_per_atom": 11, "magnetic_order": "ferromagnetic"}, "notes_on_the_results": {"notes": ["Within 1.5 eV of the Fermi level the density of states, per eV and atom and averaged over about 0.1 eV, is highest (4.14) at the upper end of that range. Within 1.5 eV of the Fermi level it is lowest (0.24) at −0.75 eV."]}, "run_times": {"this_property": ["Our DFT code, r²SCAN single point with density of states (10 atoms, 1,152 k-points, 34×34×34 k-mesh for the density of states, spin-polarised): 6.2 min on 16 vCPUs (Intel Xeon)."]}}